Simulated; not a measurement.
{"formula": "Ni2TiAl", "space_group": "Fm-3m", "property": "cell", "units": {"volume": "Å³ per atom", "a": "Å"}, "notes": ["A calculated cell leaves out zero-point and thermal expansion, unless its method names them.", "The starting structure is a calculated one from the Materials Project, with 4 atoms in the primitive cell.", "Each ground state has the lowest of a few collinear magnetic orders, which needn't be the real crystal's.", "A method without structure_from relaxed the crystal itself. Its time sums all of its runs on this crystal, with any search of magnetic orders. A method with structure_from starts from that ground state, whose runs its time leaves out, and so does one with relaxed_again_from, which then relaxes the crystal by its own method. Runs on elements and free atoms, which many crystals share, are mostly left out too. Machines differ, so like runs' times can differ severalfold. K-points are counted before symmetry."], "calculated": {"learned potentials": [{"method": "MACE-MPA-0 (a learned potential that was trained on PBE), at its own relaxed structure and not DFT's", "program": "UPET 0.3.1; MACE 0.3.16; ASE 3.30", "calculation": "a look by learned potentials", "values": {"volume": 12.7}, "vCPU_hours": 0.71, "longest_run": "The learned potentials MACE-MPA-0, PET-MAD, PET-OMat and PET-OMATPES, relaxation in each (40 atoms): 49 s on 4 vCPUs (AMD EPYC)", "time_is_shared_with": ["PET-OMATPES", "PET-OMat"]}, {"method": "PET-OMat (a learned potential that was trained on PBE), at its own relaxed structure and not DFT's", "program": "UPET 0.3.1; MACE 0.3.16; ASE 3.30", "calculation": "a look by learned potentials", "values": {"volume": 12.74}, "vCPU_hours": 0.71, "longest_run": "The learned potentials MACE-MPA-0, PET-MAD, PET-OMat and PET-OMATPES, relaxation in each (40 atoms): 49 s on 4 vCPUs (AMD EPYC)", "time_is_shared_with": ["PET-OMATPES", "MACE-MPA-0"]}, {"method": "PET-OMATPES (a learned potential that was trained on r²SCAN), at its own relaxed structure and not DFT's", "program": "UPET 0.3.1; MACE 0.3.16; ASE 3.30", "calculation": "a look by learned potentials", "values": {"volume": 12.48}, "vCPU_hours": 0.71, "longest_run": "The learned potentials MACE-MPA-0, PET-MAD, PET-OMat and PET-OMATPES, relaxation in each (40 atoms): 49 s on 4 vCPUs (AMD EPYC)", "time_is_shared_with": ["PET-OMat", "MACE-MPA-0"]}], "the local density approximation": [{"method": "LDA", "program": "our DFT code", "values": {"volume": 11.99, "a": 5.768}, "magnetic_order": "none", "vCPU_hours": 0.12, "longest_run": "Our DFT code, LDA relaxation (4 atoms, 16×16×16 k-mesh, 4 steps): 11 s on 4 vCPUs (Intel Xeon)"}], "GGAs": [{"method": "AM05", "program": "VASP 6.6.1", "values": {"volume": 12.36, "a": 5.825}, "magnetic_order": "none"}, {"method": "BLYP", "program": "our DFT code", "values": {"volume": 13.26, "a": 5.964}, "magnetic_order": "none", "vCPU_hours": 0.15, "longest_run": "Our DFT code, BLYP relaxation (4 atoms, 16×16×16 k-mesh, 4 steps): 13 s on 4 vCPUs (Intel Xeon)"}, {"method": "PBE", "program": "VASP 6.6.1", "values": {"volume": 12.83, "a": 5.9}, "magnetic_order": "none"}, {"method": "PBE", "program": "our DFT code", "values": {"volume": 12.83, "a": 5.898}, "magnetic_order": "none", "vCPU_hours": 0.14, "longest_run": "Our DFT code, PBE single point (8 atoms, 432 k-points, spin-polarised, light settings): 11 s on 4 vCPUs (Intel Xeon)"}, {"method": "PBEsol", "program": "our DFT code", "values": {"volume": 12.37, "a": 5.828}, "magnetic_order": "none", "vCPU_hours": 0.13, "longest_run": "Our DFT code, PBEsol single point (8 atoms, 432 k-points, spin-polarised, light settings): 12 s on 4 vCPUs (Intel Xeon)"}, {"method": "PBEsol", "program": "VASP 6.6.1", "values": {"volume": 12.38, "a": 5.83}, "magnetic_order": "none"}, {"method": "revPBE", "program": "our DFT code", "values": {"volume": 13.06, "a": 5.934}, "magnetic_order": "none", "vCPU_hours": 0.14, "longest_run": "Our DFT code, revPBE single point (8 atoms, 432 k-points, spin-polarised, light settings): 12 s on 4 vCPUs (Intel Xeon)"}, {"method": "RPBE", "program": "our DFT code", "values": {"volume": 13.15, "a": 5.947}, "magnetic_order": "none", "vCPU_hours": 0.17, "longest_run": "Our DFT code, RPBE single point (8 atoms, 432 k-points, spin-polarised, light settings): 14 s on 4 vCPUs (Intel Xeon)"}], "GGAs with dispersion forces": [{"method": "BEEF-vdW", "program": "VASP 6.6.1", "values": {"volume": 12.94, "a": 5.916}, "magnetic_order": "none"}, {"method": "optB86b-vdW", "program": "VASP 6.6.1", "values": {"volume": 12.57, "a": 5.86}, "magnetic_order": "none"}, {"method": "optB88-vdW", "program": "VASP 6.6.1", "values": {"volume": 12.74, "a": 5.885}, "magnetic_order": "none"}, {"method": "PBE+D3", "program": "our DFT code", "values": {"volume": 12.34, "a": 5.823}, "magnetic_order": "none", "vCPU_hours": 0.12, "longest_run": "Our DFT code, PBE+D3 single point (8 atoms, 432 k-points, spin-polarised, light settings): 12 s on 4 vCPUs (Intel Xeon)"}, {"method": "rev-vdW-DF2", "program": "VASP 6.6.1", "values": {"volume": 12.61, "a": 5.865}, "magnetic_order": "none"}, {"method": "revPBE+D3", "program": "our DFT code", "values": {"volume": 12.12, "a": 5.788}, "magnetic_order": "none", "vCPU_hours": 0.13, "longest_run": "Our DFT code, revPBE+D3 single point (8 atoms, 432 k-points, spin-polarised, light settings): 11 s on 4 vCPUs (Intel Xeon)"}, {"method": "rVV10", "program": "VASP 6.6.1", "values": {"volume": 12.93, "a": 5.915}, "magnetic_order": "none"}, {"method": "vdW-DF-cx", "program": "VASP 6.6.1", "values": {"volume": 12.45, "a": 5.841}, "magnetic_order": "none"}, {"method": "vdW-DF2", "program": "VASP 6.6.1", "values": {"volume": 13.48, "a": 5.997}, "magnetic_order": "none"}, {"method": "vdW-DF3-opt2", "program": "VASP 6.6.1", "values": {"volume": 12.56, "a": 5.857}, "magnetic_order": "none"}], "meta-GGAs": [{"method": "LAK", "program": "VASP 6.6.1", "values": {"volume": 13.01, "a": 5.927}, "magnetic_order": "antiferromagnetic"}, {"method": "MS2", "program": "VASP 6.6.1", "notes": ["In our tests on magnetic metals, MS2's runs in VASP on one structure settled in states up to 0.17 eV per atom apart."], "values": {"volume": 12.46, "a": 5.841}, "magnetic_order": "antiferromagnetic, undecided"}, {"method": "OFR2", "program": "VASP 6.6.1", "values": {"volume": 12.4, "a": 5.832}, "magnetic_order": "none"}, {"method": "revTPSS", "program": "VASP 6.6.1", "values": {"volume": 12.39, "a": 5.831}, "magnetic_order": "none"}, {"method": "r²SCAN", "program": "our DFT code", "values": {"volume": 12.49, "a": 5.847}, "magnetic_order": "none", "vCPU_hours": 0.24, "longest_run": "Our DFT code, r²SCAN single point (8 atoms, 2,048 k-points, spin-polarised): 22 s on 4 vCPUs (AMD EPYC 9R45)"}, {"method": "r²SCAN", "program": "VASP 6.6.1", "values": {"volume": 12.47, "a": 5.843}, "magnetic_order": "none"}, {"method": "r²SCAN", "program": "ABINIT 10.8.3", "values": {"volume": 12.57, "a": 5.858}, "magnetic_order": "none"}, {"method": "r²SCAN+D3", "program": "our DFT code", "values": {"volume": 12.28, "a": 5.814}, "magnetic_order": "none", "vCPU_hours": 0.32, "longest_run": "Our DFT code, r²SCAN+D3 single point (8 atoms, 432 k-points, spin-polarised, light settings): 22 s on 4 vCPUs (AMD EPYC)"}, {"method": "r²SCAN+D4", "program": "our DFT code", "values": {"volume": 12.39, "a": 5.832}, "magnetic_order": "none", "vCPU_hours": 0.35, "longest_run": "Our DFT code, r²SCAN+D4 single point (8 atoms, 432 k-points, spin-polarised, light settings): 28 s on 4 vCPUs (Intel Xeon)"}, {"method": "r²SCAN+rVV10", "program": "our DFT code", "values": {"volume": 12.4, "a": 5.832}, "magnetic_order": "none", "vCPU_hours": 0.39, "longest_run": "Our DFT code, r²SCAN+rVV10 single point (8 atoms, 432 k-points, spin-polarised, light settings): 31 s on 4 vCPUs (Intel Xeon)"}, {"method": "r²SCAN-L", "program": "VASP 6.6.1", "values": {"volume": 12.62, "a": 5.866}, "magnetic_order": "none"}], "hybrid functionals": [{"method": "B3LYP", "program": "our DFT code", "values": {"volume": 12.81, "a": 5.897}, "magnetic_order": "ferromagnetic", "vCPU_hours": 2.1, "longest_run": "Our DFT code, B3LYP single point (4 atoms, 432 k-points, spin-polarised): 2.6 min on 16 vCPUs (AMD EPYC)"}, {"method": "HSE06", "program": "our DFT code", "values": {"volume": 12.48, "a": 5.845}, "magnetic_order": "ferromagnetic", "vCPU_hours": 1.5, "longest_run": "Our DFT code, HSE06 relaxation (4 atoms, 432 k-points, spin-polarised, 3 steps): 1.9 min on 16 vCPUs (AMD EPYC)"}, {"method": "HSE06+D3", "program": "our DFT code", "values": {"volume": 11.9, "a": 5.752}, "magnetic_order": "ferromagnetic", "vCPU_hours": 2.6, "longest_run": "Our DFT code, HSE06+D3 relaxation (4 atoms, 432 k-points, spin-polarised, 5 steps): 5.1 min on 16 vCPUs (Intel Xeon)"}, {"method": "HSEsol", "program": "our DFT code", "values": {"volume": 12.16, "a": 5.795}, "magnetic_order": "ferromagnetic", "vCPU_hours": 2.4, "longest_run": "Our DFT code, HSEsol relaxation (4 atoms, 432 k-points, spin-polarised, 4 steps): 4.0 min on 16 vCPUs (Intel Xeon)"}, {"method": "PBE0", "program": "our DFT code", "values": {"volume": 12.47, "a": 5.843}, "magnetic_order": "ferromagnetic", "vCPU_hours": 1.5, "longest_run": "Our DFT code, PBE0 single point (4 atoms, 432 k-points, spin-polarised): 1.8 min on 16 vCPUs (AMD EPYC)"}, {"method": "r²SCAN0", "program": "our DFT code", "values": {"volume": 12.34, "a": 5.824}, "magnetic_order": "ferromagnetic", "vCPU_hours": 2.6, "longest_run": "Our DFT code, r²SCAN0 relaxation (4 atoms, 432 k-points, spin-polarised, 4 steps): 4.0 min on 16 vCPUs (Intel Xeon)"}, {"method": "r²SCANh", "program": "our DFT code", "values": {"volume": 12.4, "a": 5.832}, "magnetic_order": "ferromagnetic", "vCPU_hours": 2.8, "longest_run": "Our DFT code, r²SCANh relaxation (4 atoms, 432 k-points, spin-polarised, 4 steps): 6.0 min on 16 vCPUs (Intel Xeon)"}]}, "without_a_value": [{"methods": ["SCAN in VASP"], "why": "Our set-up doesn't run it."}, {"methods": ["PBE+U in our DFT code"], "why": "Our set-up doesn't run it: PBE+U's Hubbard U and elements' energies were fitted to oxides, and don't hold in an alloy."}]}